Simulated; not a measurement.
{"formula": "Cs2Ag2Ni(SCN)6·2H2O", "space_group": "P2_1/c", "property": "Bader charges", "method": {"name": "r²SCAN+rVV10, with Bader's analysis of the density", "program": "our DFT code", "known_error": "In our tests on over 100 crystals, our DFT code's and VASP's mean charges of an element differed by 0.01 e in the median, and by about 0.3 e at most, in perchlorates, where our DFT code's match a calculation with all the electrons."}, "notes": ["Sites are numbered by element in the order of the structure's list, and are given only where an element's atoms differ by 0.05 e or more.", "A Bader charge is not an oxidation state: in a salt it's usually smaller, and in an alloy it also counts how the atoms share the space.", "Our own script averages the atoms' charges, and gives any maximum of the density on a bond between two like atoms of a non-metal or metalloid to those atoms.", "The remaining notes are on the crystal's structure and ground state.", "Without a U, the gap in r²SCAN+rVV10 of a compound with moments on an open d shell can be several times too narrow.", "r²SCAN+rVV10 can choose the wrong magnetic order, or give one to a crystal that really has none."], "caution": "The crystal's structure or ground state is in some doubt; see the notes after the results.", "structure": {"cell": {"a": 7.309, "b": 19.091, "c": 7.295, "beta": 95.72}, "sites": [["Cs", "4e", 0.2223, 0.1166, 0.4589], ["Ag", "4e", 0.2788, 0.7079, 0.0517], ["Ni", "2a", 0, 0, 0], ["C", "4e", 0.0209, 0.659, 0.6231], ["C", "4e", 0.1916, 0.5451, 0.1542], ["C", "4e", 0.4788, 0.1512, 0.9576], ["O", "4e", 0.274, 0.0166, 0.1136], ["N", "4e", 0.0101, 0.604, 0.5522], ["N", "4e", 0.1002, 0.5182, 0.2571], ["N", "4e", 0.4773, 0.1011, 0.8633], ["H", "4e", 0.3344, 0.0414, 0.0192], ["H", "4e", 0.3454, 0.5265, 0.6364], ["S", "4e", 0.0329, 0.7345, 0.7306], ["S", "4e", 0.3077, 0.5785, 0.9958], ["S", "4e", 0.4744, 0.2194, 0.0935]], "relaxed_in": "r²SCAN+rVV10", "starting_structure": "a calculated one from the Open Quantum Materials Database"}, "values": {"mean_charges_e": {"Cs": 0.87, "Ag": 0.46, "Ni": 1.4, "C": 0.54, "O": -1.22, "N": -1.4, "H": 0.62, "S": 0.17}, "charges_of_unlike_sites_e": {"C1": 0.57, "C2": 0.52, "C3": 0.54, "S1": 0.15, "S2": 0.2, "S3": 0.15}, "mean_basin_volumes_Å3": {"Cs": 35.9, "Ag": 21.3, "Ni": 8.6, "C": 11.2, "O": 16.8, "N": 19.2, "H": 1.9, "S": 26.6}}, "ground_state": {"method": "r²SCAN+rVV10", "program": "our DFT code", "energy_above_hull_meV_per_atom": 180, "magnetic_order": "ferromagnetic", "kind_of_order_is_decided_in_this_method": false}, "notes_on_the_results": {"notes": ["The remaining notes are on the crystal's structure and ground state.", "The magnetic order is undecided, since the lowest states are too close to rank with confidence. The spins lie 7.3 Å or more apart and hardly couple, so they would be paramagnetic at all but the lowest temperatures."]}, "run_times": {"this_property": ["Our DFT code, r²SCAN+rVV10 single point with Bader charges (58 atoms, 48 k-points, spin-polarised): 3.2 min on 16 vCPUs (Intel Xeon)."]}}